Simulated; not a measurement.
{"formula": "Au2ZrIn", "space_group": "Fm-3m", "property": "Mössbauer parameters", "of": {"nucleus": "197Au"}, "method": {"name": "r²SCAN", "program": "dft", "known_error": "In our tests on ten salts, and no alloy, its splittings missed the measured ones by 0.4 mm/s on average, and by as much where they were small."}, "notes": ["The parameters are for atoms at rest. They are calculated with harder PAW data than usual. Velocities are for the γ ray of 77.3 keV.", "The line was fitted to shifts from −1.47 to +2.45 mm/s, so one outside that range may be further off.", "The values leave out spin–orbit coupling."], "values": {"sites": {"Au": {"isomer_shift_mm_per_s": null, "quadrupole_splitting_mm_per_s": 0}}}, "structure": {"cell": {"a": 6.77}, "sites": [["Au", "8c", 0.25, 0.25, 0.25], ["Zr", "4a", 0, 0, 0], ["In", "4b", 0.5, 0.5, 0.5]], "relaxed_in": "r²SCAN", "starting_structure": "a measured one from the Crystallography Open Database"}, "ground_state": {"method": "r²SCAN", "program": "dft", "energy_above_hull_meV_per_atom": 29, "magnetic_order": "none"}, "notes_on_the_results": {"notes": ["At Au the isomer shift comes out as +4.24 mm/s.", "By Löwdin's projections, Au's d orbitals hold 9.60 electrons. These counts move charge from anions to cations, so they compare only between sites with like neighbours, and to about 0.03 electron.", "The isomer shift is against a source in Pt, from the density at the nucleus by a straight line that is fitted to the measured shifts of 12 sites. It misses those by nearly a fifth of their range, so the shift isn't given as a value."]}, "run_times": {"this_property": ["r²SCAN single point with electric field gradients, 2 runs (4 atoms, 800 eV cutoff): 21 s (17×17×17 k-mesh) and 55 s (23×23×23 k-mesh) on 4 vCPUs (AMD EPYC).", "r²SCAN single point (4 atoms, 14×14×14 k-mesh): 14 s on 4 vCPUs (AMD EPYC).", "Together these used 6.0 vCPU-minutes."]}}